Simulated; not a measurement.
{"formula": "LiTaO3", "space_group": "P-1", "property": "electric field gradients and quadrupole couplings", "method": {"name": "r²SCAN", "program": "dft", "known_error": "In our tests on 74 crystals, 83 quadrupole couplings of various elements lay typically 10% from the measured ones, and within 25% four times in five, though small ones can be far off."}, "notes": ["The gradients are for atoms at rest. Vzz is the tensor's principal value of largest size. A coupling is the size of eQVzz/h, for the isotope's tabulated quadrupole moment Q (Stone, IAEA, INDC(NDS)-0833, 2021). A site's number counts its element's sites in the structure's order.", "Spin–orbit coupling is left out, which can move the gradients at and beside Ta. In our tests it moved some heavy elements' by next to nothing, and Bi's in Bi₂Se₃ by over half.", "The remaining notes are on the crystal's structure and ground state.", "In a wide-gap oxide of Ti, V, Nb, Ta, Mo or W, the gap in r²SCAN is typically 0 to 15% below the measured edge of absorption, by our tests."], "structure": {"cell": {"a": 5.082, "b": 5.159, "c": 5.316, "alpha": 77.25, "beta": 64.97, "gamma": 79.41}, "sites": [["Li", "2i", 0.2043, 0.4563, 0.1637], ["Ta", "2i", 0.3287, 0.0209, 0.8138], ["O", "2i", 0.0268, 0.7714, 0.9433], ["O", "2i", 0.3308, 0.1974, 0.4553], ["O", "2i", 0.4552, 0.7588, 0.1064]], "relaxed_in": "r²SCAN", "starting_structure": "a calculated one from the Alexandria database"}, "values": {"sites": {"Li": {"Vzz_1e21_V_per_m2": 0.148, "asymmetry": 0.59, "Vzz_axis": "at 20° to its shortest bond (to O)", "isotope": "7Li", "quadrupole_coupling_size_MHz": 0.143, "highest_NQR_line_MHz": 0.076}, "Ta": {"Vzz_1e21_V_per_m2": 9.52, "asymmetry": 0.33, "isotope": "181Ta", "quadrupole_coupling_size_MHz": 730, "highest_NQR_line_MHz": 155}, "O1": {"Vzz_1e21_V_per_m2": 0.67, "asymmetry": 0.38, "isotope": "17O", "quadrupole_coupling_size_MHz": 0.413, "highest_NQR_line_MHz": 0.121}, "O2": {"Vzz_1e21_V_per_m2": -1.12, "asymmetry": 0.4, "isotope": "17O", "quadrupole_coupling_size_MHz": 0.693, "highest_NQR_line_MHz": 0.202}, "O3": {"Vzz_1e21_V_per_m2": -1.03, "asymmetry": 0.61, "isotope": "17O", "quadrupole_coupling_size_MHz": 0.639, "highest_NQR_line_MHz": 0.181}}}, "ground_state": {"method": "r²SCAN", "program": "dft", "energy_above_hull_meV_per_atom": 63, "magnetic_order": "none"}, "notes_on_the_results": {"notes": ["The remaining notes are on the crystal's structure and ground state.", "The crystal lies 63 meV per atom above another structure of this formula, a measured one (COD 2101846) in space group R3c."]}, "run_times": {"this_property": ["r²SCAN single point with electric field gradients (10 atoms, 336 k-points): 6 s on 16 vCPUs (AMD EPYC)."]}}